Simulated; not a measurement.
{"formula": "Bi4As2Se3", "space_group": "P-3m1", "property": "electric field gradients and quadrupole couplings", "method": {"name": "r²SCAN+rVV10", "program": "dft", "known_error": "In our tests on 74 crystals, 83 quadrupole couplings of various elements lay typically 10% from the measured ones, and within 25% four times in five, though small ones can be far off."}, "notes": ["The gradients are for atoms at rest. Vzz is the tensor's principal value of largest size. A coupling is the size of eQVzz/h, for the isotope's tabulated quadrupole moment Q (Stone, IAEA, INDC(NDS)-0833, 2021, and for Bi arXiv:2503.19488). A site's number counts its element's sites in the structure's order. The gradients are calculated with harder PAW data than usual, which can change the gradients at elements other than Bi by about a tenth.", "Spin–orbit coupling is left out, which can move the gradients at and beside Bi. In our tests it moved some heavy elements' by next to nothing, and Bi's in Bi₂Se₃ by over half.", "The remaining notes are on the crystal's structure and ground state.", "Without spin–orbit coupling, the gap in r²SCAN+rVV10 of a compound of Pb, Bi or Po can be far wider than the real one, as it is in PbTe and Bi₂Te₃.", "With spin–orbit coupling a gap in r²SCAN+rVV10 is usually too narrow, so it needn't be nearer the real one than the gap without."], "values": {"sites": {"Bi1": {"Vzz_1e21_V_per_m2": -3.83, "asymmetry": 0.0, "Vzz_axis": "along c", "isotope": "209Bi", "quadrupole_coupling_size_MHz": 39.0, "highest_NQR_line_MHz": 6.51}, "Bi2": {"Vzz_1e21_V_per_m2": 3.32, "asymmetry": 0.0, "Vzz_axis": "along c", "isotope": "209Bi", "quadrupole_coupling_size_MHz": 33.8, "highest_NQR_line_MHz": 5.64}, "As": {"Vzz_1e21_V_per_m2": 0.049, "asymmetry": 0.0, "isotope": "75As", "quadrupole_coupling_size_MHz": 0.372, "highest_NQR_line_MHz": 0.186}, "Se1": {"Vzz_1e21_V_per_m2": 6.44, "asymmetry": 0.0}, "Se2": {"Vzz_1e21_V_per_m2": -5.1, "asymmetry": 0.0}}}, "structure": {"cell": {"a": 4.174, "c": 16.699}, "sites": [["Bi", "2c", 0, 0, 0.3271], ["Bi", "2d", "1/3", "2/3", 0.1155], ["As", "2d", "1/3", "2/3", 0.7899], ["Se", "1a", 0, 0, 0], ["Se", "2d", "1/3", "2/3", 0.4187]], "relaxed_in": "r²SCAN+rVV10", "starting_structure": "a calculated one from the Alexandria database"}, "ground_state": {"method": "r²SCAN+rVV10", "program": "dft", "energy_above_hull_meV_per_atom": 30, "magnetic_order": "none"}, "notes_on_the_results": {"notes": ["By Löwdin's projections, Bi1's p orbital along the axis of Vzz holds 0.81 electrons, and the two across it 0.80 each on average; Bi2's p orbital along the axis of Vzz holds 0.83 electrons, and the two across it 0.83 each on average. These counts move charge from anions to cations, so they compare only between sites with like neighbours, and to about 0.03 electron. In our tests an imbalance of under 0.2 electron followed the gradient poorly."]}, "run_times": {"this_property": ["r²SCAN+rVV10 single point with electric field gradients (9 atoms, 225 k-points, 800 eV cutoff): 51 s on 4 vCPUs (AMD EPYC).", "r²SCAN+rVV10 single point (9 atoms, 225 k-points): 25 s on 4 vCPUs (AMD EPYC).", "Together these used 5.1 vCPU-minutes."]}}